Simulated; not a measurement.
{"material": "Ti on InP(110)", "family": "semiconductors under one contact", "design": {"semiconductor": "InP", "face": "(110)", "contact": "Ti"}, "name": "Ti on InP(110)", "semiconductor": "InP", "semiconductor_face": "(110)", "contact": "Ti", "contact_structure": "hcp", "contact_space_group": "P6_3/mmc", "spin": "none, so any magnetic order is left out", "terminating_element": null, "segregated_element": null, "method": "Periodic cells of alternating semiconductor and contact, each with two interfaces and its own orientation of the contact, which takes the strain. The learned potential PET-MAD chose each cell's endings and arrangement. Our DFT code then relaxed all but the semiconductor's middle in r²SCAN (PAW, 480 eV). A barrier joins r²SCAN's Fermi level to the bulk's HSE06 band edges through the electrostatic potential in that middle, with spin–orbit coupling in the valence edge. It and the interface energy are means of the cell's two interfaces. The interface energy is against the bulk semiconductor and the strained contact, whose strain energy is the learned potential's, at the chemical potentials given, and against the pure element for any added atoms. A relaxation has settled once its forces are under 0.12 eV/Å and the next step promises under 0.03 eV, or once they are under 0.35 eV/Å and two steps have gained under 0.03 eV.", "check_against_measurements": {"summary": "The calculated electron barriers were compared with 84 published values, for cleanly laid metals and a few silicides on 16 semiconductors, and their difference between two semiconductors under one contact was 0.42 eV off (root mean square), or 0.38 eV without two partly finished cases. Diamond, SiC, GaN and ZnO were then set aside, as their barriers had been 0.6 to 1.2 eV off in separate checks of changing the contact, and on the other eleven it was 0.30 eV off, against 0.58 eV for predicting none, with barriers that were 0.16 eV too low on average, and nearly 0.4 eV on ZnS, ZnTe and CdTe. The difference between two contacts on one III–V crystal was worse than predicting none, and so was that between two nitrides or other such compounds on Si or Ge. On Ge, counting a later comparison, six of the seven contacts that were calculated under 0.35 eV measure 0.49 to 0.60. The ordered alloys, InAs, GaSb, AlSb, AlP, BP, BAs, BeTe, CdSe, the polar faces of CdS, compound contacts on any of these but Si and Ge, hole barriers, interface energies and the effect of changing the face are unchecked.", "properties": {"electron barrier": {"bar": "missed, with an error in a change of 0.42 eV, against a bar of 0.40 and 1.50 for predicting no change, once two partly finished cases are counted", "least_change_taken_as_resolved": "0.45 eV"}}, "failed": {"a barrier's change between two contacts on one III–V crystal": "an error in a change of 0.22 eV, against a bar of 0.40 and 0.17 for predicting no change", "a barrier's change between two nitrides or other such compounds on Si or Ge": "an error in a change of 0.36 eV, against a bar of 0.40 and 0.26 for predicting no change"}}, "notes": ["every interface is clean and at 0 K; the search lets the outer 3 to 4 Å of each crystal mix, which for a reactive metal can take up most or all of the contact, as that may be only 11 Å thick", "the search is short and can miss the lowest arrangement, and the barriers have no image lowering or band bending", "VASP supplied the band edges' small steps from the k-mesh to the true extrema, and the spin–orbit shift", "the k-mesh is shifted to leave out the zone's centre, so states at a band's very edge aren't sampled; a negative barrier means that the Fermi level lies in the band, and its size is rough"], "caution": "Some of these results are doubtful; see the notes after them.", "electron_barrier_eV": 0.23, "hole_barrier_eV": 1.1, "hse06_band_gap_eV": 1.34, "interface_energy_J_per_m2": -2.02, "values_are": "means over the cells", "cells_without_a_result": 0, "barrier_standard_error_eV": 0.31, "barrier_standard_error_is": "from the difference between a cell's two interfaces", "chemical_potentials_against_the_elements_eV": {"In": -0.38, "P": -0.38, "Ti": 0.0}, "cells": [{"contact_face": "(10-11)", "contact_strains_percent": [5.2, 0.6], "area_angstrom2": 98.6, "formula": "In43P50Ti71", "electron_barrier_eV": 0.23, "hole_barrier_eV": 1.1, "interface_energy_J_per_m2": -2.02, "rough_electron_barriers_at_the_semiconductors_upper_and_lower_faces_from_the_field_in_its_middle_eV": [-0.08, 0.55], "k_mesh": [4, 2, 1], "largest_force_eV_per_angstrom": 0.112, "relaxation_settled": true, "thickest_mixed_layer_angstrom": 3.6, "contact_atoms": 71, "contact_atoms_over_3.6_angstrom_from_the_semiconductors": 21, "structure_from_the_learned_potential": {"lattice_angstrom": [[4.174, 5.904, 0.0], [-12.523, 5.904, 0.0], [3.914, -0.753, 34.829]], "species": ["Ti", "Ti", "Ti", "Ti", "Ti", "Ti", "Ti", "Ti", "Ti", "Ti", "Ti", "Ti", "P", "P", "P", "P", "In", "P", "Ti", "Ti", "P", "Ti", "Ti", "Ti", "Ti", "Ti", "Ti", "Ti", "Ti", "P", "P", "Ti", "In", "In", "In", "In", "In", "In", "In", "In", "In", "P", "P", "P", "P", "In", "In", "In", "In", "P", "P", "P", "P", "In", "In", "In", "In", "P", "P", "P", "P", "In", "In", "In", "In", "P", "P", "P", "P", "In", "In", "In", "In", "P", "P", "P", "P", "In", "In", "In", "In", "P", "P", "P", "P", "In", "In", "In", "In", "P", "P", "P", "P", "In", "In", "P", "P", "P", "In", "In", "P", "In", "In", "In", "In", "In", "P", "Ti", "P", "Ti", "Ti", "P", "Ti", "P", "Ti", "Ti", "Ti", "P", "Ti", "Ti", "P", "Ti", "Ti", "Ti", "P", "P", "P", "P", "Ti", "Ti", "Ti", "Ti", "Ti", "Ti", "Ti", "Ti", "Ti", "Ti", "Ti", "Ti", "Ti", "Ti", "Ti", "Ti", "Ti", "Ti", "Ti", "Ti", "Ti", "Ti", "Ti", "Ti", "Ti", "Ti", "Ti", "Ti", "Ti", "Ti", "Ti", "Ti", "Ti", "Ti", "Ti", "Ti"], "cartesian_positions_angstrom": [[-4.04, 6.565, -14.625], [-9.259, 6.653, -14.565], [-4.425, 9.736, -14.479], [2.031, 6.703, -14.395], [-9.78, 9.5, -14.342], [-2.948, 3.757, -14.11], [-7.146, 8.77, -14.248], [-7.695, 11.643, -14.198], [-1.186, 5.881, -14.038], [-1.824, 8.467, -13.857], [-6.858, 5.878, -13.816], [0.01, 2.616, -13.823], [0.857, 4.846, -13.315], [-5.051, 4.65, -12.904], [-1.949, 2.217, -12.408], [-10.598, 7.307, -12.534], [-5.334, 7.991, -12.39], [-8.266, 10.107, -12.396], [-3.248, 6.03, -12.062], [-5.807, 10.876, -11.991], [-1.166, 7.068, -11.703], [-8.216, 7.65, -11.765], [-1.008, 4.375, -11.611], [1.94, 3.62, -11.562], [-2.955, 9.456, -11.53], [-3.985, 3.155, -11.402], [-0.185, 0.725, -11.542], [1.1, 6.257, -11.261], [-5.655, 5.66, -10.464], [-8.208, 5.532, -10.257], [-3.996, 7.508, -10.226], [-10.182, 7.154, -9.935], [-8.719, 10.169, -9.612], [-6.357, 8.538, -9.492], [-2.255, 2.748, -9.286], [0.521, 3.786, -9.243], [-5.486, 3.144, -8.99], [-4.248, 5.742, -7.5], [0.003, 5.812, -7.339], [-8.388, 5.94, -7.361], [-8.31, 11.775, -7.327], [-10.481, 7.477, -7.45], [-6.258, 7.358, -7.244], [-2.084, 7.302, -7.285], [-2.082, 1.388, -7.186], [-6.262, 8.855, -5.218], [-6.262, 2.952, -5.218], [-10.436, 8.855, -5.218], [-2.087, 2.952, -5.218], [-8.349, 4.428, -5.218], [-4.174, 4.428, -5.218], [-8.349, 10.331, -5.218], [0.0, 4.428, -5.218], [-8.349, 5.904, -3.131], [-4.174, 5.904, -3.131], [-12.524, 5.904, -3.131], [0.0, 5.904, -3.131], [-6.262, 7.38, -3.131], [-2.087, 7.38, -3.131], [-10.436, 7.38, -3.131], [-2.087, 1.476, -3.131], [-6.262, 8.855, -1.044], [-6.262, 2.952, -1.044], [-10.436, 8.855, -1.044], [-2.087, 2.952, -1.044], [-8.349, 4.428, -1.044], [-4.174, 4.428, -1.044], [-8.349, 10.331, -1.044], [0.0, 4.428, -1.044], [-8.349, 5.904, 1.044], [-4.174, 5.904, 1.044], [-12.524, 5.904, 1.044], [0.0, 5.904, 1.044], [-6.262, 7.38, 1.044], [-2.087, 7.38, 1.044], [-10.436, 7.38, 1.044], [-2.087, 1.476, 1.044], [-6.262, 8.855, 3.131], [-6.262, 2.952, 3.131], [-10.436, 8.855, 3.131], [-2.087, 2.952, 3.131], [-8.349, 4.428, 3.131], [-4.174, 4.428, 3.131], [-8.349, 10.331, 3.131], [0.0, 4.428, 3.131], [-8.349, 5.904, 5.218], [-4.174, 5.904, 5.218], [-12.524, 5.904, 5.218], [0.0, 5.904, 5.218], [-6.262, 7.38, 5.218], [-2.087, 7.38, 5.218], [-10.436, 7.38, 5.218], [-2.087, 1.476, 5.218], [-10.484, 8.928, 7.228], [-2.094, 9.04, 7.225], [-0.044, 4.489, 7.478], [-8.431, 4.539, 7.323], [-4.023, 4.488, 7.426], [-2.017, 2.771, 7.372], [-6.214, 8.756, 7.328], [-8.326, 10.233, 7.26], [0.74, 6.603, 9.023], [-6.367, 6.917, 9.491], [-9.751, 5.415, 9.39], [3.693, 6.351, 8.819], [-3.387, 6.039, 9.57], [-2.233, 8.348, 9.674], [-3.994, 3.258, 9.757], [-10.104, 8.493, 9.865], [0.353, 4.04, 10.104], [-7.836, 9.524, 10.172], [-1.319, 2.547, 10.916], [0.86, 1.193, 11.225], [-7.646, 4.989, 11.3], [-3.958, 8.442, 11.424], [-8.753, 7.197, 11.467], [-1.084, 7.027, 11.416], [-8.296, 10.852, 12.061], [-5.277, 5.683, 11.812], [-2.316, 4.537, 11.863], [-6.445, 8.064, 11.984], [2.236, 6.262, 11.533], [-5.851, 10.569, 12.144], [2.221, 3.581, 12.135], [0.233, 5.149, 12.408], [-4.409, 3.295, 12.179], [-3.159, 6.601, 12.98], [-4.074, 9.731, 13.615], [-0.484, 2.863, 13.374], [-7.942, 8.998, 13.767], [-7.421, 6.073, 13.71], [-1.975, 8.618, 13.767], [3.926, 6.044, 14.121], [-1.225, 5.748, 14.246], [-10.373, 7.545, 14.006], [-5.152, 7.682, 14.158], [-3.32, 1.684, 13.818], [-4.152, 4.658, 14.256], [1.421, 4.703, 14.582], [-5.891, 10.699, 14.861], [-3.548, 9.609, 15.984], [-8.616, 6.756, 16.126], [-9.19, 9.636, 16.21], [2.329, 6.784, 16.207], [-2.149, 3.72, 15.945], [-3.077, 6.733, 15.885], [-6.583, 8.607, 16.433], [-11.518, 5.914, 16.702], [0.479, 2.694, 16.333], [-0.283, 5.673, 16.799], [-4.862, 2.626, 16.233], [-5.791, 5.763, 16.338], [-9.396, 4.764, 18.131], [-10.116, 7.843, 18.397], [1.682, 4.725, 18.247], [-3.176, 1.743, 18.398], [-3.73, 4.827, 18.166], [-4.556, 7.79, 18.116], [-8.009, 9.778, 18.883], [-0.351, 0.992, 18.766], [-1.16, 3.672, 18.749], [-1.881, 7.021, 18.458], [-6.574, 3.927, 18.442], [-7.366, 6.877, 18.558]]}, "structure_relaxed_in_r2scan": {"lattice_angstrom": [[4.174, 5.904, 0.0], [-12.523, 5.904, 0.0], [3.811, -0.713, 34.76]], "species": ["Ti", "Ti", "Ti", "Ti", "Ti", "Ti", "Ti", "Ti", "Ti", "Ti", "Ti", "Ti", "P", "P", "P", "P", "In", "P", "Ti", "Ti", "P", "Ti", "Ti", "Ti", "Ti", "Ti", "Ti", "Ti", "Ti", "P", "P", "Ti", "In", "In", "In", "In", "In", "In", "In", "In", "In", "P", "P", "P", "P", "In", "In", "In", "In", "P", "P", "P", "P", "In", "In", "In", "In", "P", "P", "P", "P", "In", "In", "In", "In", "P", "P", "P", "P", "In", "In", "In", "In", "P", "P", "P", "P", "In", "In", "In", "In", "P", "P", "P", "P", "In", "In", "In", "In", "P", "P", "P", "P", "In", "In", "P", "P", "P", "In", "In", "P", "In", "In", "In", "In", "In", "P", "Ti", "P", "Ti", "Ti", "P", "Ti", "P", "Ti", "Ti", "Ti", "P", "Ti", "Ti", "P", "Ti", "Ti", "Ti", "P", "P", "P", "P", "Ti", "Ti", "Ti", "Ti", "Ti", "Ti", "Ti", "Ti", "Ti", "Ti", "Ti", "Ti", "Ti", "Ti", "Ti", "Ti", "Ti", "Ti", "Ti", "Ti", "Ti", "Ti", "Ti", "Ti", "Ti", "Ti", "Ti", "Ti", "Ti", "Ti", "Ti", "Ti", "Ti", "Ti", "Ti", "Ti"], "cartesian_positions_angstrom": [[-3.974, 6.645, -14.524], [-9.157, 6.656, -14.535], [-4.353, 9.657, -14.429], [2.026, 6.711, -14.311], [-9.781, 9.367, -14.279], [-2.807, 3.76, -14.068], [-7.105, 8.751, -14.196], [-7.657, 11.702, -14.216], [-1.107, 5.904, -13.948], [-1.744, 8.467, -13.887], [-6.945, 5.79, -13.411], [0.044, 2.601, -13.745], [0.908, 4.816, -13.214], [-4.907, 4.621, -13.015], [-1.917, 2.22, -12.288], [-10.53, 7.291, -12.498], [-5.315, 7.99, -12.257], [-8.26, 10.19, -12.441], [-3.21, 6.033, -11.977], [-5.743, 10.844, -12.116], [-1.088, 7.004, -11.571], [-8.224, 7.812, -11.738], [-0.944, 4.383, -11.44], [2.007, 3.578, -11.5], [-2.716, 9.213, -11.497], [-3.978, 3.139, -11.393], [-0.112, 0.789, -11.491], [1.212, 6.19, -11.157], [-5.517, 5.625, -10.392], [-7.9, 5.536, -10.904], [-3.965, 7.489, -10.111], [-10.053, 6.666, -9.856], [-8.67, 10.225, -9.592], [-5.8, 9.392, -9.251], [-2.297, 2.893, -9.199], [0.609, 3.498, -9.128], [-5.444, 3.168, -8.91], [-4.374, 5.859, -7.465], [-0.058, 5.78, -7.366], [-8.384, 5.758, -7.532], [-8.299, 11.836, -7.295], [-10.604, 7.679, -7.549], [-6.381, 7.518, -7.398], [-2.094, 7.308, -7.267], [-2.135, 1.36, -7.205], [-6.262, 8.855, -5.218], [-6.262, 2.952, -5.218], [-10.436, 8.855, -5.218], [-2.087, 2.952, -5.218], [-8.349, 4.428, -5.218], [-4.174, 4.428, -5.218], [-8.349, 10.331, -5.218], [0.0, 4.428, -5.218], [-8.349, 5.904, -3.131], [-4.174, 5.904, -3.131], [-12.524, 5.904, -3.131], [0.0, 5.904, -3.131], [-6.262, 7.38, -3.131], [-2.087, 7.38, -3.131], [-10.436, 7.38, -3.131], [-2.087, 1.476, -3.131], [-6.262, 8.855, -1.044], [-6.262, 2.952, -1.044], [-10.436, 8.855, -1.044], [-2.087, 2.952, -1.044], [-8.349, 4.428, -1.044], [-4.174, 4.428, -1.044], [-8.349, 10.331, -1.044], [0.0, 4.428, -1.044], [-8.349, 5.904, 1.044], [-4.174, 5.904, 1.044], [-12.524, 5.904, 1.044], [0.0, 5.904, 1.044], [-6.262, 7.38, 1.044], [-2.087, 7.38, 1.044], [-10.436, 7.38, 1.044], [-2.087, 1.476, 1.044], [-6.262, 8.855, 3.131], [-6.262, 2.952, 3.131], [-10.436, 8.855, 3.131], [-2.087, 2.952, 3.131], [-8.349, 4.428, 3.131], [-4.174, 4.428, 3.131], [-8.349, 10.331, 3.131], [0.0, 4.428, 3.131], [-8.349, 5.904, 5.218], [-4.174, 5.904, 5.218], [-12.524, 5.904, 5.218], [0.0, 5.904, 5.218], [-6.262, 7.38, 5.218], [-2.087, 7.38, 5.218], [-10.436, 7.38, 5.218], [-2.087, 1.476, 5.218], [-10.504, 8.923, 7.228], [-2.111, 9.05, 7.248], [-0.075, 4.445, 7.406], [-8.461, 4.558, 7.349], [-4.071, 4.506, 7.398], [-2.121, 2.75, 7.418], [-6.224, 8.756, 7.342], [-8.355, 10.236, 7.266], [0.68, 6.408, 8.934], [-6.397, 6.876, 9.509], [-9.83, 5.372, 9.425], [3.691, 6.346, 8.837], [-3.436, 5.849, 9.588], [-2.247, 8.164, 9.622], [-3.687, 2.993, 10.001], [-10.196, 8.394, 9.827], [0.146, 3.901, 10.13], [-7.948, 9.494, 10.041], [-1.46, 2.405, 11.138], [0.816, 1.096, 11.246], [-7.666, 4.938, 11.342], [-3.934, 8.378, 11.433], [-8.796, 7.162, 11.483], [-1.136, 6.967, 11.41], [-8.365, 10.713, 12.002], [-5.315, 5.674, 11.903], [-2.37, 4.48, 11.968], [-6.444, 8.022, 12.007], [2.129, 6.073, 11.422], [-5.894, 10.509, 12.138], [2.117, 3.476, 12.086], [0.146, 5.048, 12.408], [-4.51, 3.29, 12.235], [-3.147, 6.588, 13.055], [-4.136, 9.721, 13.631], [-0.526, 2.783, 13.474], [-8.009, 8.902, 13.779], [-7.452, 6.058, 13.708], [-2.012, 8.635, 13.831], [3.925, 5.909, 14.062], [-1.177, 5.752, 14.311], [-10.418, 7.461, 13.988], [-5.136, 7.645, 14.226], [-3.316, 1.702, 13.765], [-4.141, 4.628, 14.309], [1.411, 4.636, 14.543], [-5.972, 10.603, 14.928], [-3.546, 9.576, 16.014], [-8.679, 6.69, 16.09], [-9.257, 9.543, 16.222], [2.323, 6.702, 16.152], [-2.184, 3.714, 16.062], [-3.082, 6.699, 15.942], [-6.667, 8.528, 16.393], [-11.602, 5.917, 16.633], [0.4, 2.681, 16.35], [-0.288, 5.657, 16.806], [-4.867, 2.656, 16.287], [-5.796, 5.713, 16.334], [-9.472, 4.772, 18.09], [-10.134, 7.816, 18.37], [1.678, 4.731, 18.258], [-3.171, 1.773, 18.326], [-3.707, 4.856, 18.241], [-4.631, 7.774, 18.075], [-8.066, 9.778, 18.903], [-0.37, 1.036, 18.733], [-1.145, 3.71, 18.83], [-1.905, 7.059, 18.47], [-6.609, 3.958, 18.453], [-7.409, 6.888, 18.504]]}}], "notes_on_the_results": {"notes": ["in cell 1 the two interfaces together are rich in the semiconductor's anions, as the search could choose among a face's endings and add atoms; a real contact with fewer to draw on could have another barrier", "the chemical potentials given are in the middle of the range that the two crystals allow; the search could add or remove atoms at those, as if from a reservoir, and the interface energy includes what that gained; had the two crystals been their only source, with pure elements left over, the same cells would give about −1.8 J/m², or less if those elements reacted in turn", "at electron barriers under 0.09 eV the Fermi level is inside r²SCAN's own conduction band, whose electrons may hold the barrier up", "in its cell the two crystals have mixed, so the interface isn't abrupt: the barrier there is that of the mixed layer found, and not of the contact's own crystal and face, and the interface energy includes the heat of that reaction, as far as this thin cell and short search let it go"]}, "run_times": ["structure search with the learned potential PET-MAD, 2 runs (142 to 164 atoms): 1,101 to 1,163 s each on 16 vCPUs (AMD EPYC).", "r²SCAN relaxation in our DFT code (164 atoms): 715 s on 16 vCPUs (AMD EPYC).", "r²SCAN single point in our DFT code (164 atoms): 1,064 s on 16 vCPUs (Intel Xeon)."]}